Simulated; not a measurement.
{"title": "A matched pair for the selective deposition of Ru: Ru(dmbd)(CO)₃, with no inhibitor, on Ru(0001) and on fluorinated HfO₂", "precursor": "Ru(dmbd)(CO)₃ [tricarbonyl(2,3-dimethylbutadiene)ruthenium]", "co-reactant": "H₂ [hydrogen]", "series": ["Selective deposition: each precursor, with no inhibitor, on two surfaces. The first is bare Ru(0001), and the second is amorphous HfO₂ with 6.7 F per nm²", "Selective deposition: Ru(dmbd)(CO)₃ [tricarbonyl(2,3-dimethylbutadiene)ruthenium], with no inhibitor, on two surfaces. The first is bare Ru(0001), and the second is each member in turn"], "method": "Plane-wave PAW DFT, on periodic slabs. Learned potentials quenched any glass and proposed the poses and paths, and r²SCAN+rVV10 refined the lowest, so it gives the structures, bond lengths and charges. The other functionals' energies are single points on those structures, with hybrids only where the slab has a gap. A lower pose or path may exist, and only a few sorts of first reaction were searched.", "known_errors": "Such calculations failed our test of whether they predict a measured selectivity. A kinetic rule, which we fixed beforehand, turned their energies into a call of growth on one surface, on the other, or with no selectivity. It was right for 22 of 50 published cases (44%), where always saying “no selectivity” is right for 25. Of the 25 selective cases it got 6 and had 3 backwards, and it called 9 of the other 25 selective. Where all the functionals agreed it was right for 19 of 38. On 24 further cases it got 11, as does that same guess. This tests the slabs, the energies and that rule together, and says nothing of any one energy's accuracy. The simpler comparisons of rates that are given here weren't tested themselves, and neither they nor the methods' agreement should be read as a forecast of whether or where a film grows. Each surface is one small, ideal patch, which is taken to stay as it is. A rate is that of the most reactive site that was found, however scarce, so a face with few such sites can seem as reactive as one with many. Steps, grain boundaries, dirt, later reactions, the precursor's decomposition in the gas and the growth of nuclei are left out, so a ratio of first steps' rates isn't a film's selectivity. This method's transition states missed our check against measurements: r²SCAN+rVV10 put 18 of 19, mostly of small molecules on silicon and metals, lower against the gas than experiments do, and was off by 0.38 eV on average (76% of their mean size, or 3.7 decades in a rate at 250 °C), and rev-vdW-DF2 by 0.30 eV (59%). A second check judged r²SCAN+rVV10's mean errors by pass marks that we fixed beforehand. Its measurements are mostly of small molecules, and its desorptions mostly of weakly bound ones, near 200 K. The 55 free-energy barriers to desorption from metals were 22% off, mostly too high, which passes, but is no better than guessing one value for all (rev-vdW-DF2 was 30% off, mostly too low, and misses). Without Au and Ag r²SCAN+rVV10's error is 32%, which would miss. The 31 on bare oxides and graphite were 18% off, which passes (rev-vdW-DF2 was 29% off, and misses). The 20 prefactors of desorption were 1.5 decades off, mostly too high, which only just passes, but is no better than guessing one value for all. The 16 free-energy barriers to a first reaction on metals were 26% off, mostly too low, which misses (rev-vdW-DF2 was 26% off, mostly too low, and misses). The 14 free-energy barriers to a layer's decomposition on metals were 51% off, mostly too high, which misses, and is no better than guessing one value for all (rev-vdW-DF2 was 50% off, and misses). The worst was four times too high, in a perfect layer that left its fragments no free site, and 3 more layers gave no value. The 10 chances that a precursor reacts at a collision were 4.2 decades off, too high in 8, which misses, and is no better than guessing one value for all (rev-vdW-DF2 was 4.0 decades off, too high in 8, and misses). About half of those references are our estimates from the dose that saturates a face, whereas the calculation is for its best site. The 12 chances that H₂ or CH₄ reacts at a collision with a metal were 1.6 decades off, too high in 12, which passes (rev-vdW-DF2 was 1.0 decades off, too high in 10, and passes). The 43 full layers' densities were 27% off, which misses. On metals the outcome was right for 42 of 43 molecules that react on heating, and 18 of 27 that leave whole, which misses. Another 5 of its slowest cases hadn't ended. No rate was checked for a precursor of Mo, Ru or Hf, on a native oxide, or for any precursor on a layer. The fluorinated HfO₂ slab isn't in its lowest form. The values here count from the slab as it was prepared, unless they say otherwise.", "definitions": "Energies are electronic ones, in eV, with no zero-point term. A binding energy, a top and a reaction energy count from the surface and the molecule apart, and are negative where they lie lower. A reaction's top is its highest saddle, or what stands in for one, and its products may lie higher still. Its barrier is that top above the whole molecule's bound state, as it's given. No barrier was searched between that state and the gas or a path's start, so the desorption barrier is taken as the binding's size. A reaction's values are those of the site where its path was followed, and its product may lie lower at another. A table of the fastest reaction's rates takes each method's own fastest at each temperature. A star marks what is bound to the surface, and ·H a molecule or ligand that has taken up a hydrogen.", "rates": {"about": "Rates are by transition-state theory, from each named method's energies on r²SCAN+rVV10's structures, with a value for each temperature. The spread is the range of the methods' logarithms. rev-vdW-DF2 and optB88-vdW are close kin, so their agreement shows little. Gases are ideal, with their translation, rigid rotation, symmetry number and spin. Calculated vibrations are r²SCAN+rVV10's harmonic ones, of the whole molecule and of the surface's light atoms that it engages. A small imaginary one counts as real, and any under 50 cm⁻¹ is raised to that. Estimated vibrations come from a rule of ours, which turns a gas's rigid motions into soft vibrations and is fitted to calculated ones, so their prefactors are only typical ones. On 919 calculated states, most of them outside that fit, it misses the free energy's thermal part by 12% on average (about 13-fold in a rate at 280 °C), and by far more with bulky ligands, so it's shifted to match a like calculated state where there is one. Every site is taken to cover 0.2 nm², to match the calculated one, to ignore its neighbours and to trap each molecule that strikes it while it's empty. Desorption follows from that by detailed balance. “At once” marks a constant over kT/h, about 10¹³ s⁻¹, where this theory fails and no spread is given. A reaction's rate is how fast an unreacted site is converted for good, if that were its only reaction. A product can fall back until its by-product leaves, or until a further step uses it up, which is assumed to take a second. Only the time that a site spends unreacted is counted, so a rate can exceed that step's. A reaction with no barrier, whose product lies below the bound molecule, is taken straight from the gas, with no wait as that molecule, so its rate is an upper limit. An H atom that splits off an arriving molecule on a metal is assumed not to return. The rate includes the wait for a molecule, so it can't exceed the collisions, and methods that all reach that limit may still differ on the barrier. Tunnelling, other conformers and a weakly bound molecule's free gliding are left out, so the spread isn't the whole error. These are single steps on an ideal face, and not rates of growth.", "celsius": [150, 250, 350], "pressures_Pa": {"precursor": 10, "co-reactant": 100}}, "surfaces": {"Ru(0001)": {"is": "bare Ru(0001)", "work_function_eV": {"r²SCAN+rVV10": 5.15}}, "fluorinated HfO₂": {"is": "amorphous HfO₂ with 6.7 F per nm²", "note": "This is one patch of 1.2 nm² of one glass, whose sites differ from each other and from other patches'.", "slab's_band_edges_from_the_vacuum_eV": {"r²SCAN+rVV10": {"highest_filled": -7.09, "lowest_empty": -2.74}, "HSE06-D3(BJ)": {"highest_filled": -7.78, "lowest_empty": -2.34}}}}, "precursor_on_the_clean_surfaces": {"Ru(0001)": {"cell": "1.01 nm², 64 atoms before the gas, 3×3 k-points and 540 eV", "whole_molecule": {"held_by": "9 bonds between its C and the face's Ru, 3 bonds between its O and the face's Ru and 3 bonds between its Ru and the face's Ru", "shortest_distances_Å": {"its C to the face's Ru": 2.13, "its O to the face's Ru": 2.13, "its Ru to the face's Ru": 2.76}, "its_most_stretched_bond": "C–O, by 9%", "bader_charge_of_the_bound_molecule_e": -1.48, "binding_energy_eV": {"r²SCAN+rVV10": -4.14, "rev-vdW-DF2": -3.49, "optB88-vdW": -3.22, "spread": "0.92 eV (22%)"}, "vibrations": "calculated", "desorption": {"log10_prefactor_per_second_at_250_C": 20.8, "log10_rate_constant_per_second": {"r²SCAN+rVV10": [-28.4, -19.0, -12.6], "rev-vdW-DF2": [-20.7, -12.7, -7.4], "optB88-vdW": [-17.4, -10.1, -5.1], "spread": [11.0, 8.9, 7.5]}}}, "fastest_reaction_by_r²SCAN+rVV10_at_250_C": {"equation": "Ru(dmbd)(CO)₃ → Ru(dmbd)(CO)₂* + CO*", "doubts": ["Some of these results are doubtful; see the notes after them."], "sort": "scission of its Ru–CO bond", "bader_charge_of_the_gas's_atoms_at_its_end_e": -1.04, "reaction_energy_eV": {"r²SCAN+rVV10": -4.6, "rev-vdW-DF2": -3.95, "optB88-vdW": -3.8, "spread": "0.80 eV (17%)"}, "vibrations": "calculated", "notes_on_the_results": {"doubts": ["No barrier was found on the path to its product, so its rate is an upper limit.", "Its reaction energy is that of a lower form of the product, to which no way was calculated."]}}, "log10_rate_of_the_fastest_reaction_per_site_per_second": {"r²SCAN+rVV10": [4.2, 4.1, 4.1], "rev-vdW-DF2": [4.2, 4.1, 4.1], "optB88-vdW": [4.2, 4.1, 4.1], "spread": [0.0, 0.0, 0.0]}, "other_reactions": [{"equation": "Ru(dmbd)(CO)₃ → C₉H₉O₃Ru* + H*, by C–H scission", "doubts": ["Some of these results are doubtful; see the notes after them."], "r²SCAN+rVV10": {"top_eV": -3.85, "reaction_energy_eV": -4.82}, "notes_on_the_results": {"doubts": ["In its product's settled form a further bond (Ru–C) is 43% longer than in the gas, and so has all but parted.", "Its reaction energy is that of a lower form of the product, to which no way was calculated."]}}]}, "fluorinated HfO₂": {"cell": "1.19 nm², 97 atoms before the gas, 1×1 k-points and 570 eV", "whole_molecule": {"held_by": "2 bonds between its O and the face's Hf", "shortest_distances_Å": {"its O to the face's Hf": 2.57}, "bader_charge_of_the_bound_molecule_e": 0.02, "binding_energy_eV": {"r²SCAN+rVV10": -1.22, "rev-vdW-DF2": -0.91, "optB88-vdW": -1.22, "HSE06-D3(BJ)": -1.25, "ωB97M-V": -1.18, "spread": "0.34 eV (28%)"}, "vibrations": "calculated", "desorption": {"log10_prefactor_per_second_at_250_C": 18.9, "log10_rate_constant_per_second": {"r²SCAN+rVV10": [5.7, 8.3, 9.9], "rev-vdW-DF2": [9.4, 11.2, 12.4], "optB88-vdW": [5.7, 8.3, 10.0], "HSE06-D3(BJ)": [5.3, 7.9, 9.7], "ωB97M-V": [6.1, 8.6, 10.2], "spread": [4.1, 3.3, 2.7]}}}, "fastest_reaction_by_r²SCAN+rVV10_at_250_C": {"equation": "Ru(dmbd)(CO)₃ → Ru(dmbd)(CO)₂* + CO", "sort": "loss of its CO to the gas", "lengths_at_its_top_Å": {"Ru–C, parting": 2.54, "Ru–F, forming": 2.72}, "barrier_eV": {"r²SCAN+rVV10": 1.3, "rev-vdW-DF2": 1.32, "optB88-vdW": 1.24, "HSE06-D3(BJ)": 1.37, "ωB97M-V": 1.22, "spread": "0.15 eV (12%)"}, "top_eV": {"r²SCAN+rVV10": 0.09, "rev-vdW-DF2": 0.41, "optB88-vdW": 0.02, "HSE06-D3(BJ)": 0.12, "ωB97M-V": 0.04, "spread": "0.39 eV"}, "reaction_energy_with_the_by_product_in_the_gas_eV": {"r²SCAN+rVV10": 0.38, "rev-vdW-DF2": 0.64, "optB88-vdW": 0.33, "HSE06-D3(BJ)": 0.22, "ωB97M-V": 0.07, "spread": "0.57 eV (150%)"}, "desorption_barrier_of_the_by_product_eV": {"r²SCAN+rVV10": 0.58, "rev-vdW-DF2": 0.47, "optB88-vdW": 0.54, "HSE06-D3(BJ)": 0.48, "ωB97M-V": 0.5, "spread": "0.11 eV (19%)"}, "vibrations": "calculated", "log10_prefactor_per_second_at_250_C": 13.2}, "log10_rate_of_the_fastest_reaction_per_site_per_second": {"r²SCAN+rVV10": [-3.8, -3.4, -3.1], "rev-vdW-DF2": [-7.6, -6.5, -5.7], "optB88-vdW": [-3.0, -2.8, -2.6], "HSE06-D3(BJ)": [-4.2, -3.7, -3.4], "ωB97M-V": [-3.1, -2.9, -2.7], "spread": [4.6, 3.7, 3.1]}}}, "co_reactant_on_the_clean_surface": {"Ru(0001)": {"cell": "1.01 nm², 64 atoms before the gas, 3×3 k-points and 510 eV", "doubts": ["Some of these results are doubtful; see the notes after them."], "whole_molecule": {"held_by": "2 bonds between its H and the face's Ru", "shortest_distances_Å": {"its H to the face's Ru": 1.7}, "its_most_stretched_bond": "H–H, by 28%", "bader_charge_of_the_bound_molecule_e": -0.07, "binding_energy_eV": {"r²SCAN+rVV10": -0.68, "rev-vdW-DF2": -0.51, "optB88-vdW": -0.43, "spread": "0.25 eV (37%)"}, "vibrations": "calculated", "desorption": {"log10_prefactor_per_second_at_250_C": 14.7, "log10_rate_constant_per_second": {"r²SCAN+rVV10": [7.1, 8.5, 9.5], "rev-vdW-DF2": [9.1, 10.2, 10.9], "optB88-vdW": [10.1, 11.0, 11.6], "spread": [3.0, 2.5, 2.1]}}}, "fastest_reaction_by_r²SCAN+rVV10_at_250_C": {"equation": "H₂ → H* + H*", "doubts": ["Some of these results are doubtful; see the notes after them."], "sort": "scission of its H–H bond", "lengths_at_its_top_Å": {"H–H, parting": 1.17}, "bader_charge_of_the_gas's_atoms_at_its_end_e": -0.56, "barrier_eV": {"r²SCAN+rVV10": 0.02, "rev-vdW-DF2": 0.03, "optB88-vdW": 0.04, "spread": "0.02 eV"}, "top_eV": {"r²SCAN+rVV10": -0.66, "rev-vdW-DF2": -0.48, "optB88-vdW": -0.38, "spread": "0.28 eV (42%)"}, "reaction_energy_eV": {"r²SCAN+rVV10": -1.38, "rev-vdW-DF2": -1.17, "optB88-vdW": -1.04, "spread": "0.34 eV (25%)"}, "vibrations": "calculated", "notes_on_the_results": {"doubts": ["By r²SCAN+rVV10 at 250 °C its H could return within a second, so its rate holds only if that H is carried off."]}}, "log10_rate_of_the_fastest_reaction_per_site_per_second": {"r²SCAN+rVV10": [6.3, 6.2, 6.2], "rev-vdW-DF2": [6.3, 6.2, 6.2], "optB88-vdW": [6.3, 6.2, 6.2], "spread": [0.0, 0.0, 0.0]}, "notes_on_the_results": {"doubts": ["The bound molecule has a bond far longer than in the gas (H–H, by 28%), so it's only loosely called whole."]}}}, "comparison": {"about": "These are calculated steps on ideal slabs, and no forecast of whether or where a film grows, even where the methods agree. A rule that we built on such steps called 22 of 50 published cases of selective deposition rightly (44%), where always saying “no selectivity” gets 25. What follows comes from the same states as the rates above. The precursor's uptake is how often an empty site gains it for at least a second. Where the bound molecule stays that long, every collision is assumed to count, less any that a calculated saddle before that state turns back. Otherwise it's the collisions times the chance of its likeliest reaction that leaves its central atom there. It has a range where a product can fall back or carry that atom off, or where the whole molecule, if it ignored its neighbours, would fill most sites but leaves within a second, as the further step that uses that state up takes a second or no time. Where r²SCAN+rVV10 has a by-product leave within that second, its calculated exit is the further step, and gives no range.", "log10_of_the_precursor's_uptake_on_Ru(0001)_over_that_on_fluorinated HfO₂": {"r²SCAN+rVV10": [8.0, 7.5, 7.2], "rev-vdW-DF2": [11.8, 10.6, 9.8], "optB88-vdW": [7.2, 6.9, 6.7], "spread": [4.6, 3.7, 3.1]}, "at_250_C": "By r²SCAN+rVV10, on Ru(0001) the precursor binds by 4.1 eV and stays, and is assumed to be taken up at every collision, which is an upper limit, as any barrier on its way in is left out. On fluorinated HfO₂ the precursor is taken up by reacting (Ru(dmbd)(CO)₃ → Ru(dmbd)(CO)₂* + CO), at about 10^-3 s⁻¹. Its calculated uptake is at least tenfold faster on Ru(0001) by all 3 methods."}}